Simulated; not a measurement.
{"formula": "Sc2RhGa3", "space_group": "Fmmm", "property": "plasma frequency and Fermi velocity", "method": {"name": "r²SCAN", "program": "The DFT code and BoltzTraP2 26.3.1", "known_error": "In our tests on 28 metals, its plasma frequencies missed the measured ones by 13% in the median and were mostly too high, most of all in the magnets Fe and FeSn, at 1.7 and 2.6 times the measured."}, "notes": ["BoltzTraP2 interpolated the bands from 485 irreducible k-points. The sums over the Fermi surface are at 300 K, without spin–orbit coupling. The plasma frequency is Drude's, unscreened. All electrons are taken to have one mean free path λ, which isn't calculated. Correlations that make electrons heavier are left out."], "structure": {"cell": {"a": 6.326, "b": 8.696, "c": 14.945}, "sites": [["Sc", "8f", 0.25, 0.25, 0.25], ["Sc", "8g", 0.2426, 0, 0], ["Rh", "8i", 0, 0, 0.1637], ["Ga", "8i", 0, 0, 0.3312], ["Ga", "16m", 0, 0.2494, 0.0839]], "relaxed_in": "r²SCAN", "starting_structure": "a calculated one from the Alexandria database"}, "values": {"plasma_frequency_eV": 3.89, "rms_fermi_velocity_1e5_m_per_s": 4.6, "resistivity_times_mean_free_path_1e-16_ohm_m2": 16.5, "lowest_plasma_frequency_eV": 3.06, "highest_plasma_frequency_eV": 4.98, "resistivity_times_mean_free_path_along_best_axis_1e-16_ohm_m2": 9.87, "resistivity_times_mean_free_path_along_worst_axis_1e-16_ohm_m2": 30.4}, "ground_state": {"method": "r²SCAN", "program": "dft", "energy_above_hull_meV_per_atom": 62, "magnetic_order": "none"}, "notes_on_the_results": {"notes": ["The plasma frequency is 4.98 eV along a, 3.35 along b and 3.06 along c, with a root mean square of 3.89. On their own k-mesh, these sums have 0.47 states per eV and atom at the Fermi level.", "The resistivity times λ is 9.87 × 10⁻¹⁶ Ω m² along a, 20.9 along b and 30.4 along c, with a harmonic mean of 16.5.", "The remaining notes are on the crystal's structure and ground state.", "Another structure of this formula, one from OQMD in space group P6_3/mmc, lies 26 meV per atom below the crystal."]}, "run_times": {"this_property": ["r²SCAN single point with band energies, 5 runs (12 atoms, 240 k-points): from 18 s (bands at 77 k-points) to 34 s (bands at 485 k-points) on 16 vCPUs (Intel Xeon), summing to 2.0 min.", "BoltzTraP2, band interpolation and Boltzmann transport, 3 runs (12 atoms, 6 bands): from 4 s (77 irreducible k-points) to 5 s (485 irreducible k-points) on 4 vCPUs (Intel Xeon), summing to 13 s.", "Together these used 34 vCPU-minutes."]}}